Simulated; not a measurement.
{"film": "amorphous InGaZnO₄", "defect": "one H in an oxygen vacancy", "method": "Plane-wave PAW DFT in VASP 6.6.1, with the potentials In_d, Ga_d_GW, Zn, O and H, at 450 eV, in a periodic amorphous cell of about 72 metal atoms, made self-consistent at the one k-point (¼, ¼, ¼). Each run begins with a rough one in PBEsol, which in a charged cell gives a BRMIX warning, as it starts from neutral atoms. Every run is a single point at a structure that r²SCAN relaxed in our DFT code, in a cell that a learned potential had quenched. A defect's structure is a minimum from a search about one site. It needn't be the lowest there, nor its charge the stable one. The cell has one defect for about 100 O, and a uniform background cancels any charge. Its O are matched to the perfect film's by the least movement, which also names any vacant site, and a distance from the defect is from the nearest of that site and its H. r²SCAN and LAK are meta-GGAs, and HSE06 is a screened hybrid. A quadrupole coupling, as NMR sees it, is C_Q = eQV_zz/h, where V_zz is the largest principal value in size of the electric field gradient at the nucleus, with the atoms at rest and no spin. η is that tensor's asymmetry, from 0 to 1, and near 1 the sign of C_Q means little. Q is 2.85783 for ²H, −25.58 for ¹⁷O, 772 for ¹¹⁵In, 107 for ⁷¹Ga and 122 for ⁶⁷Zn, in mb (Pyykkö, Mol. Phys. 116, 1328, 2018), the last good to 8%. The cores are frozen, so their polarisation is left out. The atoms described are any H, any hydroxyl's O, the nearest metal to any H on metal and, where electrons are trapped, the nearby metal or pair of metals whose spheres gain most s electrons in r²SCAN. Beside an H, those must also match the metals that hold the electrons in our DFT code. If that leaves no O or no metal, the most changed one is added, which is that within 4 Å whose 1s level the defect moves most, up or down. In, Ga and Zn count as bonded to O within 2.65, 2.35 and 2.5 Å, and to H within 2.45, 2.2 and 2.25, and H to O within 1.3.", "film's_making": "The film is modelled by 8 cubic, periodic and stoichiometric cells of 168 atoms, with no surface and no hydrogen of their own. A learned potential cooled each from a melt, at 10 K/ps from 1,900 to 700 K, at no pressure. r²SCAN relaxed the cells to zero pressure, though a cube keeps a shear stress of about 1 GPa, and aged them: it put a vacancy (neutral, and +2) or a proton at each O, or a hydride beside each metal atom, relaxed, undid that and relaxed again, and kept any form that was over 0.04 eV lower with no O–O or metal–metal bond. A wider search can still find lower ones. A sputtered or ALD film isn't made so, and its structure may differ.", "known_errors": "Against PySCF's r²SCAN with all electrons in 11 small molecules, the gradients at In, Ga and Zn were on average 10 to 12% too small with the usual potentials, and 2 to 4% with semicore ones, which free the next s and p shells. With either they were about 4% too small at O, and 3% too large at H. In four cells of amorphous InGaZnO₄, semicore potentials raised In's by 10%, Ga's by 9% and Zn's by 4%. No value here is corrected for that. In five defects' cells with the usual potentials, a cutoff of 600 eV or four k-points moved an element's in r²SCAN by under 1% on average. No larger cell was tried, and no second code has repeated a film.", "lab_check": "Against seven measured couplings of Zn, Ga and O in crystalline oxides and hydroxides, r²SCAN's median miss was 20%, which misses our bar of 15%, LAK's 20% and HSE06's 18%. r²SCAN's were 20 to 26% too small at three Ga, 43% at the one Zn, and up to 17% too large at three O. With semicore potentials, which we tried afterwards, its median miss was 18%. We found none at In or H, or in a film.", "series": "Quadrupole couplings: single H atoms in oxygen vacancies in amorphous InGaZnO₄", "cell": {"name": "cell 6, site 166", "atoms_with_no_defect": "In24 Ga24 Zn24 O96", "side_Å": 12.75, "film's_density_g/cm³": 5.84}, "charge": "+1", "hydrogen_is": "H on metal", "metals_about_the_vacant_site_in_the_perfect_film": "InGaZn2", "atoms_within_4_Å_of_the_defect_or_described_below,_by_their_numbers_in_this_cell,_xyz_in_Å": "the vacant site: 0.04 0.32 0.42; H 167: 0.00 0.00 0.00; Zn 48: -1.34 0.43 -1.12; In 11: 1.78 -0.73 -0.09; Ga 43: 0.79 1.71 1.78; O 108: -0.74 1.00 2.44; Zn 57: -1.95 -0.15 1.45; O 130: 2.17 1.27 0.64; O 159: -1.52 -1.99 0.77; O 86: -1.04 -1.02 -2.40; O 83: -0.76 2.28 -1.54; Zn 54: -0.84 -2.58 -0.91; O 165: 1.74 -0.15 -2.29; O 114: -2.95 0.51 -0.08; O 121: 1.17 -2.72 -0.79; Zn 61: 1.04 1.73 -2.37; O 116: 0.24 3.48 1.60; O 110: 2.37 -1.82 1.71; In 8: -1.31 3.62 0.13; Ga 34: 0.57 -1.14 -3.35; O 163: 1.80 2.07 3.36; Zn 67: -1.06 0.06 4.15; O 129: -2.26 -1.20 3.27; O 157: 3.77 -0.96 -0.75", "nuclei": [{"nucleus": "²H of atom 167", "is": "an H on metal", "neighbours_(and_how_many_O_each_metal_has)": "Zn at 1.80 Å (3 O), In at 1.92 Å (5 O); nearest O at 2.60 and 2.62 Å", "C_Q_MHz": {"r²SCAN": 0.049, "LAK": 0.05, "HSE06": 0.051}, "η": {"r²SCAN": 0.29, "LAK": 0.29, "HSE06": 0.29}}, {"nucleus": "¹⁷O of atom 130", "is": "the most changed O within 4 Å", "neighbours_(and_how_many_O_each_metal_has)": "Ga at 1.84 Å (4 O), Zn at 1.99 Å (4 O), In at 2.16 Å (5 O)", "from_the_defect_Å": 2.35, "in_the_perfect_film": "Zn at 1.94 Å (4 O), Ga at 2.00 Å (5 O), Zn at 2.20 Å (5 O), In at 2.21 Å (6 O)", "moved_from_there_Å": 0.36, "in_the_perfect_film_in_r²SCAN": {"C_Q_MHz": -3.34, "η": 0.74}, "C_Q_MHz": {"r²SCAN": 4.87, "LAK": 4.56, "HSE06": 5.06}, "η": {"r²SCAN": 0.84, "LAK": 0.92, "HSE06": 0.8}}, {"nucleus": "⁶⁷Zn of atom 48", "is": "the nearest metal to an H on metal", "neighbours": "O at 1.93, 1.96 and 1.98 Å; H at 1.80 Å; nearest metal Zn at 2.71 Å", "from_the_defect_Å": 1.8, "in_the_perfect_film": "O at 1.93, 1.96, 1.98 and 2.07 Å; nearest metal Zn at 2.68 Å", "moved_from_there_Å": 0.1, "in_the_perfect_film_in_r²SCAN": {"C_Q_MHz": 19.5, "η": 0.32}, "C_Q_MHz": {"r²SCAN": 23.1, "LAK": 23.1, "HSE06": 23.3}, "η": {"r²SCAN": 0.32, "LAK": 0.33, "HSE06": 0.34}}], "other_atoms_within_4_Å": {"columns": "the atom (and its neighbours), its distance from the defect in Å, C_Q in MHz in the perfect film in r²SCAN, the same here in r²SCAN, LAK and HSE06, and η here in r²SCAN", "rows": ["In 11 (5 O and 1 H, was 6 O) 1.92 -159 -128 -127 -131 0.92", "Ga 43 (4 O, was 5 O) 2.09 16.6 -22.5 -22.8 -23.8 0.63", "O 108 (GaZn2, was Ga2Zn2) 2.27 -1.87 4.16 3.94 4.28 0.90", "Zn 57 (4 O, was 5 O) 2.29 15.4 29.9 30.4 30.2 0.42", "O 159 (GaZn2) 2.62 3.85 4.43 4.09 4.63 0.57", "O 86 (Ga2Zn2) 2.80 -2.93 -2.93 -2.82 -3.03 0.25", "O 83 (In2Zn2) 2.86 -1.83 -1.88 -1.73 -2.02 0.94", "Zn 54 (4 O) 2.86 20.3 21.8 22.2 22.2 0.48", "O 165 (InGa2Zn) 2.88 2.77 2.80 2.70 2.83 0.04", "O 114 (GaZn2) 3.00 -3.24 -3.47 -3.22 -3.64 0.92", "O 121 (InZn3) 3.07 2.99 3.03 2.81 3.15 0.17", "Zn 61 (4 O) 3.11 -14.9 -14.1 -14.4 -14.6 0.34", "O 116 (In2GaZn) 3.38 3.39 3.35 3.25 3.48 0.53", "O 110 (InGaZn2) 3.41 -2.56 -2.91 -2.75 -3.07 0.22", "In 8 (4 O) 3.58 -284 -283 -279 -300 0.84", "Ga 34 (4 O) 3.58 16.5 16.4 16.4 16.9 0.23", "O 163 (InGa2Zn) 3.85 -1.99 -1.77 -1.70 -1.85 0.21", "Zn 67 (5 O) 3.89 -19.7 -16.8 -17.1 -17.3 0.88", "O 129 (InGaZn2) 3.96 2.39 -2.41 -2.25 -2.57 0.76", "O 157 (In2Ga) 3.96 3.96 3.70 3.35 4.01 0.20"]}, "run_times": ["r²SCAN ground state, with core levels and field gradients, in VASP, 2 runs (168 atoms): 497 to 649 s each on 16 vCPUs (AMD EPYC, Intel Xeon).", "LAK ground state, with core levels and field gradients, in VASP (168 atoms): 929 s on 16 vCPUs (AMD EPYC).", "HSE06 ground state, with core levels and field gradients, in VASP (168 atoms): 2,609 s on 16 vCPUs (Intel Xeon)."]}